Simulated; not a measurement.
{"formula": "Sc2InC", "space_group": "P6_3/mmc", "property": "relaxed structure and formation energy", "method": {"name": "r²SCAN", "program": "dft", "known_error": "On alloys and other crystals with few anions or none in our tests, it missed measured formation enthalpies by 0.05 eV per atom and volumes by 1.5% on average. Its competing phases and elements may have used any of our builds. Put on one zero, their energies agreed within 0.13 meV per atom in nine of ten, but about one magnetic run in fifty ended in another state."}, "notes": ["A learned potential took the relaxation's first steps, and DFT finished it. No distortion of lower symmetry was looked for, except any that an order of spins or orbitals brings, so the crystal may be unstable against one.", "The hull is built from a list of measured and predicted phases of these elements, in the same method. Most of those were relaxed by a learned potential and then loosely by DFT, which in a few left the potential's cell as it was.", "In our tests the cohesive energies of 22 transition metals missed by 0.4 eV per atom on average, and a compound carries its elements' errors in proportion.", "The states at the Fermi level are averaged over about 0.1 eV.", "Our list of phases has no other structure of this formula, so none was compared.", "The relaxed crystal is itself among the listed phases, one from the Materials Project."], "values": {"formation_energy_eV_per_atom": -0.68, "energy_above_hull_meV_per_atom": 4, "cohesive_energy_eV_per_atom": 5.2, "band_gap_eV": 0.0, "states_at_fermi_level_per_eV_per_atom": 0.26, "unenhanced_sommerfeld_coefficient_mJ_per_K2_per_mol_of_atoms": 0.61, "density_g_per_cm3": 4.85, "volume_Å3_per_atom": 18.56, "magnetic_order": "none", "dimensions_of_bonding": 3, "is_polar": false, "nearest_neighbours_Å": {"Sc–C": 2.29, "Sc–In": 3.24}, "neighbours": {"Sc": "3 C at 2.29 Å, 9 Sc (3 at 3.12 and 6 at 3.35 Å) and 3 In at 3.24 Å", "In": "6 Sc at 3.24 Å and 6 In at 3.35 Å [anticuboctahedron]", "C": "6 Sc at 2.29 Å [CSc₆ octahedron, angles 86 to 94°]"}, "lowest_mixture_of_other_formulas": [{"formula": "Sc3InC", "space_group": "Pm-3m", "share_of_atoms": 0.781, "formation_energy_eV_per_atom": -0.812, "structure_is_from": "the Materials Project"}, {"formula": "ScIn3", "space_group": "Pm-3m", "share_of_atoms": 0.125, "formation_energy_eV_per_atom": -0.396, "structure_is_from": "the Materials Project"}, {"formula": "C", "share_of_atoms": 0.094}], "energy_above_that_mixture_meV_per_atom": 4}, "structure": {"cell": {"a": 3.347, "c": 15.308}, "sites": [["Sc", "4f", "1/3", "2/3", 0.5799], ["In", "2c", "1/3", "2/3", 0.25], ["C", "2a", 0, 0, 0]], "relaxed_in": "r²SCAN", "before_relaxation": {"source": "a calculated one from the Materials Project", "space_group": "P6_3/mmc", "cell": {"a": 3.35, "c": 15.328}, "sites": [["Sc", "4f", "1/3", "2/3", 0.5801], ["In", "2c", "1/3", "2/3", 0.25], ["C", "2a", 0, 0, 0]]}}, "notes_on_the_results": {"notes": ["Through its 3 C, Sc shares edges with 3 Sc, and corners with 9 Sc (Sc–C–Sc 94 to 180°). That count leaves out In.", "The formation energy is relative to hcp Sc (ferromagnetic in r²SCAN, unlike the real metal; the moments lower that metal by about 40 meV per Sc atom), tetragonal In and graphite.", "No lower state came from starting with parallel or opposed spins."]}, "run_times": {"relaxation_and_ground_state": ["The learned potential PET-MAD, first guess at the structure, which DFT may not use (8 atoms): 14 s on 4 vCPUs (Intel Xeon).", "r²SCAN single point, 9 runs (8 atoms): from 6 s (363 k-points, light settings) to 17 s (363 k-points, spin-polarised, light settings) on 4 vCPUs (AMD EPYC), summing to 95 s.", "r²SCAN single point, 3 runs (spin-polarised, light settings): from 13 s (16 atoms, 162 k-points) to 33 s (32 atoms, 108 k-points) on 16 vCPUs (AMD EPYC), summing to 59 s.", "r²SCAN relaxation (8 atoms, 363 k-points, 6 steps): 14 s on 4 vCPUs (AMD EPYC).", "r²SCAN single point with band energies (8 atoms, 432 k-points, bands at 150 k-points): 14 s on 4 vCPUs (AMD EPYC).", "Together these used 25 vCPU-minutes."]}}